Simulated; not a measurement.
{"kind": "a ferroelectric domain wall in a random alloy", "material": "Zn₀.₅₈₃Mg₀.₄₁₇O", "phase": "wurtzite (P6₃mc), whose non-polar parent has flat hexagonal layers. That phase is assumed, and needn't be the stable one, nor switch in practice", "condition": "on its own relaxed lattice", "wall": "180° wall on (21-30), an IDB* with a kink every 2½ cells, whose step moves those kinks", "method": "Plane-wave PAW DFT at 0 K, with no applied field and no zero-point energy, in the DFT code, whose builds are named with the runs below. The main method is r²SCAN+rVV10, on whose forces the structures were relaxed. The periodic cell has 216 sites and two walls, and is 29 Å long. It holds one random arrangement (number 1), with the guests spread evenly over the planes, and its lattice is the single domain's, relaxed in the host's shape. The wall's energy is the mean of four walls, from two cells in which the domains have changed places, so that the alloy's local preference for either domain cancels. One wall was then put at four places, 1.1 Å apart, which climbing elastic bands join. The learned potential PET-MAD proposed starts and steps. It relaxed 6 shaken copies of each single domain, 11 of each place of the wall and several starting paths for each band, and DFT tried the lowest. A copy of a single domain in which a row had reversed wasn't counted, though in a rich alloy one can be lower. The values in r²SCAN, PBEsol, LDA and HSE06 are single points on the main method's structures, stretched as each one's lattice of the pure host is, which tend to agree better than separate relaxations would. In a rich alloy the pure host's stretch leaves the other methods under stress. The DFT code's energies are on a shifted 2×2×1 k-mesh, at a cutoff of 540 eV (510 in HSE06). Its search for lower electronic states was on for each of those points, which were closed shells, without spin. Each step reverses only two columns, so its barrier goes by the few cations in those, and no mean is given.", "numerical_checks": "One arrangement in a small cell is only a sample. Along one series of AlScN the wall's energy strayed from a smooth trend by up to about 20%. Barriers hold only for the cell that is named, since in AlN eight lone defects' effects on one changed by 100% of their mean size, on average, in a cell of twice the area.", "series": ["The 180° wall on (21-30), an IDB* with a kink every 2½ cells, whose step moves those kinks, in ZnO alloyed with Mg, in arrangement 1, changing the share of its Zn that is replaced", "The 180° wall on (21-30), an IDB* with a kink every 2½ cells, whose step moves those kinks, in ZnO with about 42% of its Zn replaced, in arrangement 1, changing the guests"], "lab_check": "No measured barrier or binding energy was found, nor any directly measured wall energy, so those are unchecked. The main method met five of six marks on walls' structure and gap, which were set beforehand. At GaN's (10-10) wall one domain's Ga layers lie 7.5 pm along c from the other's N layers, against a measured 8 ± 1 (7% less), and the wall expands by 4.7 pm, against 0 ± 4, which is the miss (1.7% of the planes' spacing; Labat et al., doi:10.1021/acsnano.5b03857). That plane is lower than (11-20), as is seen. The gap there is unchanged within 0.4%, where luminescence suggests a fall of 0.55% (arXiv:1607.04036). That met its mark only barely, so small changes of a gap shouldn't be trusted. In GaN with 31% Sc, the steps between facing columns are 2% larger for the metals, and 15% smaller for N, than those imaged in a film that its authors modelled at that share (arXiv:2312.08645).", "wall_energy_mJ_per_m2": {"r²SCAN+rVV10": 185, "r²SCAN": 170, "PBEsol": 165, "LDA": 188, "HSE06": 151}, "agreement": "The methods agree on the sign of the wall's energy, and span 20% of the largest value.", "frame": "The wall lies in the xy plane, with the domain A above it and B below, and a step moves it upwards, so that B grows. From the non-polar parent, A's cations are shifted against its anions towards +x, and B's towards −x, and at a 90° wall both towards +z as well. A row is a line of atoms along x.", "steps": [{"band": 1, "cations_in_the_rows_that_reverse": {"Zn": 2, "Mg": 2}, "barrier_upwards_and_downwards_eV": {"r²SCAN+rVV10": [0.411, 0.402], "r²SCAN": [0.407, 0.398], "PBEsol": [0.389, 0.377], "LDA": [0.422, 0.411], "HSE06": [0.403, 0.395]}}, {"band": 2, "cations_in_the_rows_that_reverse": {"Zn": 2, "Mg": 2}, "barrier_upwards_and_downwards_eV": {"r²SCAN+rVV10": [0.417, 0.381], "r²SCAN": [0.415, 0.377], "PBEsol": [0.393, 0.36], "LDA": [0.423, 0.392], "HSE06": [0.412, 0.372]}}, {"band": 3, "cations_in_the_rows_that_reverse": {"Zn": 2, "Mg": 2}, "barrier_upwards_and_downwards_eV": {"r²SCAN+rVV10": [0.523, 0.509], "r²SCAN": [0.525, 0.512], "PBEsol": [0.488, 0.475], "LDA": [0.524, 0.51], "HSE06": [0.534, 0.524]}}], "in_r²SCAN+rVV10": {"lattice_Å": {"a": 3.243, "c": 5.145}, "shift_between_the_domains_as_a_share_of_the_pure_host's": 0.952, "wall's_area_in_the_cell_Å2": 88.3, "pure_host's_wall_energy_mJ_per_m2": 209, "bonds_and_charges": {"about": "An ion's neighbours are the counter-ions within 1.27 times the mean of its three shortest bonds.", "in_a_single_domain": {"Zn": {"ions_by_number_of_neighbours": {"4": 63}, "shortest_mean_longest_bond_Å": [1.957, 1.973, 1.993], "least_and_most_Bader_charge": [1.26, 1.28]}, "O": {"least_and_most_Bader_charge": [-1.72, -1.29]}, "Mg": {"ions_by_number_of_neighbours": {"4": 45}, "shortest_mean_longest_bond_Å": [1.95, 1.962, 1.977], "least_and_most_Bader_charge": [1.73, 1.74]}}, "within_2.9_Å_of_the_walls": {"Zn": {"ions_by_number_of_neighbours": {"4": 28}, "shortest_mean_longest_bond_Å": [1.93, 1.972, 2.049], "least_and_most_Bader_charge": [1.26, 1.29]}, "O": {"least_and_most_Bader_charge": [-1.72, -1.29]}, "Mg": {"ions_by_number_of_neighbours": {"4": 20}, "shortest_mean_longest_bond_Å": [1.932, 1.96, 2.007], "least_and_most_Bader_charge": [1.73, 1.74]}}}}, "gap_on_the_k-mesh,_which_misses_Γ,_in_a_single_domain_and_with_the_walls_eV": {"r²SCAN+rVV10": [2.92, 2.91], "HSE06": [4.13, 4.12]}, "structure_in_r²SCAN+rVV10": {"about": "The atoms within 2.9 Å of the plane where the domains were joined, in Å.", "cell": [[10.29, 0.0, 0.0], [0.0, 8.58, 0.0], [-0.008, 3.051, 28.793]], "atoms": ["Zn -0.335 2.455 -2.854", "O 2.858 2.455 -2.873", "Mg 4.825 2.478 -2.879", "O 7.970 2.459 -2.868", "Zn 2.251 4.287 -2.495", "O 0.263 4.292 -2.513", "Zn 7.371 4.304 -2.524", "O 5.401 4.303 -2.501", "Zn -0.348 7.966 -1.811", "O 2.856 7.970 -1.793", "Mg 4.822 7.983 -1.779", "O 7.956 7.969 -1.804", "Mg 2.273 1.220 -1.478", "O 0.271 1.211 -1.478", "Zn 7.383 1.230 -1.478", "O 5.345 1.247 -1.462", "Zn -0.309 4.925 -0.764", "O 2.845 4.921 -0.745", "Mg 4.849 4.928 -0.736", "O 7.939 4.905 -0.747", "Mg 2.263 6.738 -0.399", "O 0.260 6.744 -0.402", "Zn 7.405 6.732 -0.388", "O 5.369 6.754 -0.377", "Zn 0.322 1.830 0.387", "O 2.364 1.823 0.380", "Mg 5.444 1.847 0.402", "O 7.436 1.820 0.400", "Mg 2.864 3.654 0.754", "O -0.226 3.659 0.741", "Zn 8.025 3.625 0.745", "O 4.868 3.659 0.753", "Zn 0.309 7.365 1.472", "O 2.340 7.345 1.464", "Zn 5.441 7.354 1.497", "O 7.474 7.362 1.465", "Mg 2.896 0.597 1.797", "O -0.268 0.623 1.808", "Mg 8.058 0.602 1.780", "O 4.868 0.614 1.807", "Mg 0.309 4.290 2.507", "O 2.273 4.292 2.502", "Zn 5.483 4.283 2.491", "O 7.469 4.281 2.505", "Mg 2.885 6.114 2.875", "O -0.248 6.126 2.871", "Zn 8.058 6.129 2.845", "O 4.857 6.109 2.879"]}, "run_times": ["r²SCAN+rVV10 relaxation of the unit cell, with starts or steps proposed by the learned potential PET-MAD, and its Berry phases (4 atoms): 22 s on 8 vCPUs (AMD EPYC).", "r²SCAN+rVV10 relaxations and elastic bands of a clean wall in the DFT code, with starts or steps proposed by the learned potential PET-MAD (108 atoms): 1,025 s on 8 vCPUs (AMD EPYC).", "r²SCAN+rVV10 single points, with a search for lower electronic states (108 atoms): 145 s on 8 vCPUs (AMD EPYC).", "r²SCAN+rVV10 relaxations of the alloy's two single domains, in the DFT code, with starts or steps proposed by the learned potential PET-MAD (216 atoms): 422 s on 16 vCPUs (Intel Xeon Platinum 8488C).", "r²SCAN+rVV10 relaxations of the alloy with the wall at one place, in the DFT code, with starts or steps proposed by the learned potential PET-MAD, 5 runs (216 atoms): 195 to 606 s each on 16 vCPUs (AMD EPYC, AMD EPYC 9755, AMD EPYC 9R45, Intel Xeon 6975P-C).", "r²SCAN+rVV10 elastic bands of one step of the wall, in the DFT code, with starts or steps proposed by the learned potential PET-MAD, 3 runs (216 atoms): 1,293 to 3,891 s each on 16 vCPUs (AMD EPYC 9R45, Intel Xeon 6975P-C, Intel Xeon Platinum 8259CL).", "r²SCAN+rVV10 single points, with a search for lower electronic states (216 atoms): 2,183 s on 16 vCPUs (Intel Xeon Platinum 8259CL).", "r²SCAN relaxation of the unit cell, with starts or steps proposed by the learned potential PET-MAD, and its Berry phases (4 atoms): 23 s on 8 vCPUs (AMD EPYC).", "r²SCAN single points, with a search for lower electronic states (216 atoms): 509 s on 16 vCPUs (AMD EPYC).", "PBEsol relaxation of the unit cell, with starts or steps proposed by the learned potential PET-MAD, and its Berry phases (4 atoms): 19 s on 8 vCPUs (AMD EPYC).", "PBEsol single points, with a search for lower electronic states (216 atoms): 540 s on 16 vCPUs (Intel Xeon 6975P-C).", "LDA relaxation of the unit cell, with starts or steps proposed by the learned potential PET-MAD, and its Berry phases (4 atoms): 22 s on 8 vCPUs (AMD EPYC).", "LDA single points, with a search for lower electronic states (216 atoms): 728 s on 16 vCPUs (Intel Xeon 6975P-C).", "HSE06 relaxation of the unit cell, with starts or steps proposed by the learned potential PET-MAD (4 atoms): 25 s on 8 vCPUs (AMD EPYC).", "HSE06 single points, with a search for lower electronic states (216 atoms): 9,440 s on 32 vCPUs (Intel Xeon)."]}